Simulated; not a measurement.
{"material": "amorphous Hf₃₉Zr₃₂Al₂₉ oxide", "family": "amorphous high-κ oxides", "design": {"base": "Hf", "second": "Al", "second_percent": 29, "third": "Zr", "third_percent": 32, "fourth": null, "fourth_percent": 0, "nitrogen": 0}, "nominal_atomic_percent": {"Al": 10.16, "Hf": 13.66, "O": 64.97, "Zr": 11.21}, "method": "One cell of this glass, which learned potentials quenched from the melt and DFT then relaxed. One cell's values scatter about the glass's. Springs kept the hot anions from pairing. So fast a quench leaves more disorder than a real glass has, and the composition may really crystallise or unmix. VASP then calculated the cells in r²SCAN+rVV10 at one k-point, without spin. A cell counts as relaxed if no force is over 0.15 eV/Å. A learned potential proposes how the ions follow a strain or a field, and directions in which it slides are pinned. That can leave one cell's modulus a fifth too high. The moduli are Voigt's averages, an upper bound. Neighbours are counted within 1.32 times the cation's usual distance to its three nearest anions, and their means are over the cations. The mean bond length averages each kind of bond's median. The formation energy is from the elements' crystals and molecules, whose runs had their own cutoff and k-meshes, with no correction. The electrons' responses are plain r²SCAN's. The spectrum is of independent electrons on a finer mesh, with the empty bands raised by HSE06's shift. Tauc's line is fitted where α is 30,000 to 200,000 per cm, and no gap is given where it ends well below the cells' lowest transitions. The index is at 633 nm, from ε∞ in a finite field, with that spectrum's dispersion.", "check_against_measurements": {"summary": "Against measurements on dense films and bulk glasses of oxides and oxynitrides, this method's mean error, and its root-mean-square error in a change, were: density 1% low and 5% (45 cases); Young's modulus 18% low and 21% (29 cases); index 1% high and 3% (34 cases); dielectric constant κ 3% low and 37% (76 cases); Tauc gap 13% low and 23% (31 cases, and 1 with no value). Over amorphous materials of all sorts, they were 1% high and 2% for 50 bond lengths, and 1% high and 13% for 53 coordination numbers. No formation energy or thermal conductivity was compared.", "properties": {"density": {"bar": "met", "least_change_taken_as_resolved": "12%"}, "Young's modulus": {"bar": "missed, with an error in a change of 21% (23% among films), against a bar of 11% and 64% for predicting no change", "least_change_taken_as_resolved": "26%"}, "refractive index": {"bar": "missed, with an error in a change of 4.1% among films, against a bar of 3.5% and 19% for predicting no change", "least_change_taken_as_resolved": "7%"}, "dielectric constant κ": {"bar": "missed, with an error in a change of 37% (45% among films), against a bar of 15% and 90% for predicting no change", "least_change_taken_as_resolved": "57%"}, "Tauc gap": {"bar": "missed, with an error in a change of 23%, against a bar of 9% and 39% for predicting no change", "least_change_taken_as_resolved": "26%"}, "mean bond length": {"bar": "missed, with an error in a change of 2.7% among films, against a bar of 2% and 22% for predicting no change", "least_change_taken_as_resolved": "4%"}, "mean coordination number": {"bar": "missed, with an error in a change of 13% (15% among films), against a bar of 10% and 69% for predicting no change", "least_change_taken_as_resolved": "17%"}}}, "known_limit": "In the comparison with measurements, five of nine films with much La or Zr had a calculated κ of 1.6 to 1.8 times the measured one, though two of LaLuO₃ had a third too little. So a rise in κ that comes from adding either may not be real.", "atoms_in_the_cell": {"Al": 10, "Hf": 14, "O": 65, "Zr": 11}, "density_g_per_cm3": 6.446, "youngs_modulus_gpa": 129.088, "mean_coordination": 5.743, "mean_bond_length_angstrom": 2.028, "formation_energy_ev_per_atom": -3.563, "static_dielectric_constant": 16.248, "refractive_index": 2.0, "tauc_gap_ev": 5.451, "bulk_modulus_gpa": 117.538, "shear_modulus_gpa": 49.01, "electronic_dielectric_constant": 3.887, "hse06_gap_between_levels_at_gamma_ev": 4.907, "failures": [], "structure_from_the_learned_potential": {"cubic_cell_side_angstrom": 10.737, "positions_angstrom": {"Al": [[0.625, 8.054, 5.668], [3.372, 10.525, 2.65], [8.167, 0.38, 2.603], [4.003, 4.735, 10.348], [2.932, 3.305, 4.178], [3.786, 0.303, 10.238], [3.368, 7.97, 3.614], [4.556, 4.858, 7.419], [2.489, 6.111, 5.355], [5.529, 10.642, 4.179]], "Hf": [[8.435, 8.607, 8.265], [5.785, 2.851, 5.657], [6.907, 6.041, 9.65], [2.789, 7.794, 0.558], [9.606, 0.504, 10.581], [5.721, 6.439, 1.878], [5.955, 6.92, 5.554], [6.191, 9.353, 0.382], [8.921, 2.02, 7.028], [8.219, 3.655, 1.056], [8.912, 9.496, 5.086], [1.245, 1.599, 1.845], [9.366, 3.327, 4.152], [5.866, 10.305, 7.379]], "O": [[1.956, 0.488, 3.445], [6.758, 9.501, 9.121], [1.681, 8.47, 7.118], [5.868, 4.997, 6.265], [9.343, 3.985, 7.877], [0.46, 9.69, 4.925], [7.597, 7.875, 4.907], [6.561, 5.965, 3.654], [9.326, 7.644, 1.977], [10.118, 1.484, 8.627], [10.045, 7.731, 4.318], [4.155, 6.824, 4.772], [9.867, 4.589, 0.052], [9.9, 9.687, 9.239], [8.434, 7.495, 10.025], [7.754, 2.771, 5.36], [10.422, 2.83, 5.826], [0.212, 2.282, 3.428], [9.788, 8.2, 6.793], [8.004, 10.452, 0.942], [7.243, 10.537, 3.995], [2.542, 2.212, 5.556], [5.665, 7.266, 10.629], [1.85, 7.561, 4.416], [7.745, 6.646, 7.746], [4.454, 0.625, 8.481], [5.395, 0.786, 5.722], [4.653, 4.78, 1.222], [0.231, 10.528, 1.197], [7.184, 4.092, 9.777], [0.852, 7.415, 1.075], [5.043, 5.295, 9.003], [7.769, 9.903, 6.831], [4.235, 9.476, 3.928], [3.188, 5.843, 7.041], [6.986, 1.716, 7.825], [9.199, 4.7, 2.661], [2.649, 3.002, 2.426], [1.913, 8.425, 9.536], [3.814, 7.055, 2.146], [2.142, 4.744, 4.466], [4.473, 3.116, 7.249], [10.7, 6.216, 8.927], [2.744, 5.988, 10.129], [0.116, 2.191, 0.283], [2.181, 0.533, 9.397], [5.406, 8.522, 6.692], [1.77, 3.387, 8.541], [6.403, 2.898, 1.212], [9.573, 0.554, 5.858], [4.216, 2.931, 10.227], [1.538, 0.48, 6.95], [5.522, 0.677, 0.097], [9.048, 5.249, 5.156], [4.098, 9.357, 0.108], [3.083, 0.858, 1.113], [4.876, 0.825, 2.833], [8.286, 2.028, 10.431], [0.782, 6.27, 6.384], [6.311, 8.393, 2.089], [8.48, 2.143, 2.608], [7.54, 5.694, 0.971], [9.523, 10.187, 3.223], [4.747, 3.217, 4.045], [2.387, 9.042, 2.249]], "Zr": [[9.59, 5.807, 6.98], [1.802, 6.751, 8.316], [8.553, 6.531, 3.518], [9.879, 6.583, 0.33], [10.693, 3.373, 9.327], [2.827, 1.89, 7.683], [4.535, 2.533, 1.677], [0.265, 8.87, 2.705], [0.804, 1.031, 5.094], [6.29, 2.251, 9.708], [1.071, 9.931, 8.419]]}}, "structure_relaxed_by_dft": {"cubic_cell_side_angstrom": 10.742, "positions_angstrom": {"Al": [[0.628, 8.064, 5.674], [3.372, 10.533, 2.644], [8.164, 0.364, 2.607], [4.004, 4.737, 10.352], [2.946, 3.313, 4.179], [3.785, 0.303, 10.242], [3.369, 7.974, 3.607], [4.563, 4.854, 7.426], [2.491, 6.124, 5.358], [5.525, 10.639, 4.183]], "Hf": [[8.446, 8.624, 8.277], [5.789, 2.848, 5.668], [6.91, 6.037, 9.649], [2.782, 7.803, 0.551], [9.611, 0.509, 10.588], [5.726, 6.456, 1.866], [5.96, 6.92, 5.556], [6.188, 9.373, 0.375], [8.92, 2.019, 7.028], [8.218, 3.641, 1.062], [8.919, 9.508, 5.096], [1.246, 1.606, 1.842], [9.367, 3.317, 4.155], [5.879, 10.321, 7.384]], "O": [[1.959, 0.49, 3.439], [6.77, 9.512, 9.124], [1.69, 8.471, 7.118], [5.871, 4.994, 6.266], [9.339, 3.975, 7.863], [0.458, 9.696, 4.933], [7.618, 7.869, 4.941], [6.564, 6.001, 3.651], [9.322, 7.629, 2.001], [10.116, 1.492, 8.631], [10.057, 7.736, 4.336], [4.156, 6.834, 4.774], [9.847, 4.582, 0.049], [9.903, 9.706, 9.248], [8.454, 7.491, 10.027], [7.755, 2.769, 5.362], [10.433, 2.824, 5.825], [0.198, 2.268, 3.418], [9.803, 8.206, 6.812], [8.009, 10.455, 0.941], [7.245, 10.526, 4.005], [2.556, 2.217, 5.552], [5.68, 7.282, 10.624], [1.851, 7.572, 4.416], [7.747, 6.654, 7.754], [4.471, 0.635, 8.498], [5.399, 0.784, 5.726], [4.666, 4.792, 1.215], [0.225, 10.543, 1.203], [7.171, 4.083, 9.768], [0.838, 7.44, 1.057], [5.044, 5.306, 9.009], [7.784, 9.919, 6.843], [4.227, 9.481, 3.928], [3.199, 5.848, 7.043], [6.99, 1.705, 7.823], [9.188, 4.694, 2.661], [2.649, 3.006, 2.43], [1.913, 8.431, 9.536], [3.815, 7.058, 2.142], [2.158, 4.751, 4.474], [4.489, 3.112, 7.268], [10.715, 6.168, 8.92], [2.751, 5.995, 10.138], [0.106, 2.2, 0.286], [2.187, 0.533, 9.396], [5.424, 8.539, 6.682], [1.769, 3.387, 8.546], [6.403, 2.903, 1.218], [9.578, 0.562, 5.846], [4.213, 2.934, 10.234], [1.545, 0.48, 6.951], [5.519, 0.68, 0.111], [9.07, 5.235, 5.17], [4.095, 9.363, 0.096], [3.083, 0.858, 1.105], [4.879, 0.824, 2.838], [8.285, 2.028, 10.432], [0.789, 6.28, 6.386], [6.291, 8.42, 2.088], [8.477, 2.126, 2.611], [7.537, 5.689, 0.951], [9.521, 10.18, 3.222], [4.761, 3.217, 4.047], [2.387, 9.047, 2.246]], "Zr": [[9.598, 5.814, 7.0], [1.809, 6.747, 8.319], [8.571, 6.52, 3.56], [9.868, 6.579, 0.358], [10.688, 3.39, 9.331], [2.83, 1.894, 7.692], [4.54, 2.536, 1.677], [0.264, 8.873, 2.713], [0.813, 1.039, 5.096], [6.281, 2.252, 9.702], [1.071, 9.933, 8.413]]}}, "run_times": ["melt and quench on the learned potential PET-MAD-S 1.6 (with VASP's single points, to correct its pressure), 6 runs (97 to 100 atoms): 3,409 to 7,644 s each on 4 vCPUs (AMD EPYC, Intel Xeon).", "r²SCAN+rVV10 relaxation in VASP, 6 runs (97 to 100 atoms): 330 to 1,892 s each on 16 vCPUs (AMD EPYC, Intel Xeon).", "r²SCAN response to a field in VASP, 4 runs (97 to 100 atoms): 1,641 to 1,850 s each on 16 vCPUs (AMD EPYC).", "r²SCAN+rVV10 force constants in VASP, 4 runs (97 to 100 atoms): 503 to 866 s each on 16 vCPUs (AMD EPYC, Intel Xeon).", "r²SCAN+rVV10 elastic constants in VASP, 6 runs (97 to 100 atoms): 813 to 1,381 s each on 16 vCPUs (AMD EPYC, Intel Xeon).", "HSE06 levels in VASP, 4 runs (97 to 100 atoms): 158 to 383 s each on 16 vCPUs (AMD EPYC).", "r²SCAN optical spectrum in VASP, 4 runs (97 to 100 atoms): 635 to 931 s each on 16 vCPUs (AMD EPYC, Intel Xeon)."]}